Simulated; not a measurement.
{"formula": "YTaPd2Sn2", "space_group": "Pmn2_1", "property": "relaxed structure and formation energy", "method": {"name": "r²SCAN", "program": "dft", "known_error": "On alloys and other crystals with few anions or none in our tests, it missed measured formation enthalpies by 0.05 eV per atom and volumes by 1.5% on average. Its competing phases and elements may have used any of our builds. Put on one zero, their energies agreed within 0.13 meV per atom in nine of ten, but about one magnetic run in fifty ended in another state."}, "notes": ["A learned potential took the relaxation's first steps, and DFT finished it. No distortion of lower symmetry was looked for, except any that an order of spins or orbitals brings, so the crystal may be unstable against one.", "The values with spin–orbit coupling rest on a further run, with no atom moved. All the others leave it out.", "The hull is built from a list of measured and predicted phases of these elements, in the same method. Most of those were relaxed by a learned potential and then loosely by DFT, which in a few left the potential's cell as it was.", "In our tests the cohesive energies of 22 transition metals missed by 0.4 eV per atom on average, and a compound carries its elements' errors in proportion.", "A label such as Pd1 counts that element's sites, in the structure's order.", "Our list of phases has no other structure of this formula, so none was compared.", "In an intermetallic compound, boride, carbide or silicide of a transition metal, the gap in r²SCAN can be too wide as well as too narrow."], "caution": "Some of these results are doubtful; see the notes after them.", "structure": {"cell": {"a": 4.489, "b": 9.04, "c": 6.424}, "sites": [["Y", "2a", 0, 0.1213, 0], ["Ta", "2a", 0, 0.6233, 0.0044], ["Pd", "2a", 0, 0.3905, 0.2642], ["Pd", "2a", 0, 0.8535, 0.2375], ["Sn", "2a", 0, 0.1339, 0.4928], ["Sn", "2a", 0, 0.6214, 0.5169]], "relaxed_in": "r²SCAN", "before_relaxation": {"source": "a calculated one from the Open Quantum Materials Database", "space_group": "Pmn2_1", "cell": {"a": 4.501, "b": 9.037, "c": 6.432}, "sites": [["Y", "2a", 0, 0.122, 0], ["Ta", "2a", 0, 0.6245, 0.0026], ["Pd", "2a", 0, 0.3898, 0.2623], ["Pd", "2a", 0, 0.8558, 0.2382], ["Sn", "2a", 0, 0.1323, 0.4933], ["Sn", "2a", 0, 0.6214, 0.5146]]}}, "values": {"formation_energy_eV_per_atom": -0.632, "energy_above_hull_meV_per_atom": 45, "cohesive_energy_eV_per_atom": 5.1, "band_gap_eV": 0.43, "gap_is_direct": false, "least_direct_gap_eV": 0.54, "density_g_per_cm3": 9.17, "volume_Å3_per_atom": 21.73, "magnetic_order": "none", "formation_energy_with_spin_orbit_eV_per_atom": -0.631, "band_gap_with_spin_orbit_eV": 0.39, "least_direct_gap_with_spin_orbit_eV": 0.55, "dimensions_of_bonding": 3, "is_polar": true, "nearest_neighbours_Å": {"Ta–Pd": 2.56, "Pd–Sn": 2.64, "Y–Pd": 2.82}, "neighbours": {"Y": "4 Pd (2 at 2.82, 1 at 2.86 and 1 at 2.97 Å) and 6 Sn at 3.17 to 3.26 Å", "Ta": "4 Pd (1 at 2.56, 1 at 2.69 and 2 at 2.73 Å) and 6 Sn at 3.13 to 3.29 Å", "Pd1": "4 Sn (1 at 2.64 and 3 at 2.75 Å), 3 Ta (1 at 2.69 and 2 at 2.73 Å) and 1 Y at 2.97 Å", "Pd2": "1 Ta at 2.56 Å, 4 Sn (2 at 2.74, 1 at 2.76 and 1 at 3.02 Å) and 3 Y (2 at 2.82 and 1 at 2.86 Å)", "Sn1": "4 Pd (2 at 2.74, 1 at 2.75 and 1 at 3.02 Å), 2 Ta at 3.14 Å and 4 Y (1 at 3.17, 2 at 3.22 and 1 at 3.26 Å)", "Sn2": "4 Pd (1 at 2.64, 2 at 2.75 and 1 at 2.76 Å), 4 Ta (1 at 3.13, 2 at 3.15 and 1 at 3.29 Å) and 2 Y at 3.23 Å"}, "lowest_mixture_of_other_formulas": [{"formula": "Y13Pd40Sn31", "space_group": "P6/mmm", "share_of_atoms": 0.359, "formation_energy_eV_per_atom": -0.773, "structure_is_from": "the Materials Project"}, {"formula": "YPdSn", "space_group": "Pnma", "share_of_atoms": 0.333, "formation_energy_eV_per_atom": -0.989, "structure_is_from": "the Materials Project"}, {"formula": "Ta13Sn3", "space_group": "Pmmm", "share_of_atoms": 0.205, "formation_energy_eV_per_atom": -0.091, "structure_is_from": "our own calculations"}, {"formula": "PdSn", "space_group": "Pnma", "share_of_atoms": 0.103, "formation_energy_eV_per_atom": -0.503, "structure_is_from": "the Materials Project"}], "energy_above_that_mixture_meV_per_atom": 45}, "notes_on_the_results": {"notes": ["With a gap as narrow as this crystal's, r²SCAN can put the wrong valley lowest, as it does in Ge.", "The formation energy is relative to hcp Y (ferromagnetic in r²SCAN, unlike the real metal; the moments lower that metal by about 40 meV per Y atom), bcc Ta, fcc Pd (ferromagnetic in r²SCAN, unlike the real metal; the moments lower that metal by about 10 meV per Pd atom) and grey Sn.", "No moments survive from a start with parallel spins.", "The band gap is indirect, from Γ to a point near k = (0.48, 0, 0). The least direct gap lies at Γ. Here k is in the reciprocal axes of the conventional cell."]}, "run_times": {"relaxation_and_ground_state": ["The learned potential PET-MAD, first guess at the structure, which DFT may not use (12 atoms): 17 s on 4 vCPUs (AMD EPYC).", "r²SCAN single point, 4 runs (12 atoms): from 16 s (48 k-points) to 36 s (192 k-points) on 4 vCPUs (Intel Xeon), summing to 1.8 min.", "r²SCAN relaxation (12 atoms, 80 k-points, 5 steps): 21 s on 16 vCPUs (Intel Xeon).", "r²SCAN single point with band energies (12 atoms, 96 k-points, bands at 115 k-points): 13 s on 16 vCPUs (Intel Xeon).", "r²SCAN single point with band energies, 4 runs (12 atoms, 96 k-points): from 25 s (bands at 11 k-points) to 35 s (bands at 14 k-points) on 4 vCPUs (Intel Xeon), summing to 1.9 min.", "r²SCAN+SOC single point with band energies (12 atoms, 48 k-points, bands at 14 k-points): 52 s on 16 vCPUs (Intel Xeon).", "Together these used 39 vCPU-minutes."]}}